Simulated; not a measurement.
{"material": "amorphous SiO₂/largely crystalline HfO₂ with an oxide layer of 75% Ti and 25% Mo", "family": "dipole layers between amorphous silica and largely crystalline hafnia", "design": {"dopant": "Ti", "codopant": "Mo", "share": 25}, "added_cations_1e14_per_cm2": {"Mo": 1.81, "Ti": 5.44}, "method": "Learned potentials made this structure. NEP89 quenched the two films, and PET-MAD relaxed them, and then, with every mass set to 25 u, melted the middle of the stack at 5000 K, held it at 3200 K for 4.5 ps, cooled it to 1400 K in 9 ps and then to 100 K, and relaxed it. r²SCAN at 500 eV (PAW, Γ point, dipole correction) then relaxed it for up to 12 steps, towards 0.12 eV/Å. Atoms tagged 0 stayed where the potentials put them, and those tagged 2 moved as one body. The undoped stacks' and crystalline oxides' values were calculated beforehand in the DFT code, with the same PAW files. A threshold shift is the vacuum step of a blank, which is the same stack with a layer of HfO₂, less this stack's.", "check_against_measurements": "This method missed its check: for six elements, differences between mean shifts were 0.32 V off, where 0.25 was allowed and predicting no change gives 0.44. That supports a large change's direction, and not its size. The other quantities are unchecked. No measured shift was compared for Mo. Measured with Ti alone, in other stacks: about +0.25 V for 1 nm of its oxide (Maeng et al., Applied Physics Letters 96, 082905, 2010).", "limits": "There is no silicon channel, gate metal or fixed charge, and the layer was put at the interface by hand. The potentials have no explicit long-range electrostatics. PET-MAD's energies favour large dipoles more than r²SCAN's do, so it probably exaggerates differences between layers. The slab's free faces can set its gap. The melt's height is fixed by an assumed volume for each oxide, which the added thickness mostly repeats.", "note": "This is one small glass. Its step scatters from glass to glass by 0.6 to 1.2 V, depending on the layer, so only the mean of many is a prediction. A state's shares are as the DFT code divides it among the atoms, and another division would give other shares.", "zero_of_the_shifts": "The blank only adds HfO₂ to HfO₂, which should shift nothing, yet its vacuum step lies 0.26 ± 0.05 V from that of the stack with no layer, for an unknown cause. So the zero of these shifts is unsure by about that much, and those from the blank were mostly more negative than the measured ones. This layer's mean shift is negative from the blank and positive from the stack with no layer, so the calculation doesn't show which way it moves a threshold.", "threshold_shift_of_all_cells_V": {"mean": -0.128, "standard_error": 0.061, "cells": 125, "mean_from_the_stack_with_no_layer": 0.131}, "r2SCAN": {"vacuum_step_hafnia_less_silica_eV": -1.429, "slab_gap_eV": 2.94, "highest_filled_state_shares": {"O": 0.94, "Si": 0.01, "Hf": 0.04, "Ti": 0.02, "Mo": 0.0}, "lowest_empty_state_shares": {"O": 0.35, "Si": 0.01, "Hf": 0.02, "Ti": 0.21, "Mo": 0.42}, "threshold_shift_V": 0.479, "largest_force_left_eV_per_angstrom": 0.127, "dopants": {"Mo": {"effective_coordination_number": 3.63, "oxygen_bond_angstrom": 1.773, "share_of_its_oxygens_on_Si": 0.12, "share_of_its_oxygens_on_Hf": 0.38}, "Ti": {"effective_coordination_number": 4.1, "oxygen_bond_angstrom": 1.842, "share_of_its_oxygens_on_Si": 0.39, "share_of_its_oxygens_on_Hf": 0.43}}, "Si_O_Si_bridges": 43, "oxygens_on_one_Si": 10, "O_O_bonds": 0}, "structure_from_the_learned_potentials": {"cell_angstrom": [10.5, 10.5, 29.0], "elements": "O O O O Si O O Si O O O Si O O Si O O Si O O O O O O O O O O Si O Si O Si O O Si O Si O O O O Si O Si O O Si O O Si Si Si O O Si O O O O O Si Si O Si Si O Si Si Si O O O O O O O O O O Hf Hf Hf Hf Hf O Hf O O Hf Hf O O O O O O O O Hf O O O Hf Hf O Hf O O Hf Hf O Hf O O Hf O O O O O O Hf O O Hf Hf Hf O O Hf Hf Hf O Hf O O O O O O O O O Ti O O O Ti O O O O O Ti O Ti Mo O O O O Mo O O O Ti Ti O O", "tags": "01000010101100001000110010110110011101110110101010101000111111100011011021212121222121112212122222112212122111122221211112211211211122221111122111111111111111111111111111", "positions_angstrom": [[1.927, 1.31, 7.522], [6.773, 8.208, 12.135], [3.949, 4.829, 5.751], [0.362, 1.265, 5.401], [1.901, 1.433, 5.889], [4.692, 8.739, 5.266], [6.873, 5.704, 12.747], [2.369, 4.428, 5.88], [1.355, 1.165, 11.982], [0.579, 6.617, 7.324], [10.46, 6.546, 11.45], [7.129, 4.539, 11.682], [9.398, 4.539, 7.102], [5.057, 4.369, 7.951], [8.849, 8.543, 5.946], [2.846, 0.21, 5.374], [0.571, 8.926, 12.343], [0.757, 1.27, 8.638], [10.086, 7.746, 5.225], [2.122, 8.178, 5.746], [8.027, 10.406, 12.558], [8.696, 4.597, 11.225], [7.41, 8.107, 5.313], [7.438, 3.297, 8.327], [5.696, 2.509, 9.916], [5.612, 6.641, 6.56], [4.664, 8.221, 9.724], [2.158, 7.562, 10.554], [5.364, 5.053, 6.52], [9.342, 1.979, 11.811], [1.15, 3.859, 13.9], [6.166, 9.104, 7.385], [8.04, 3.655, 6.85], [0.661, 3.64, 12.368], [0.062, 5.044, 9.408], [8.824, 8.228, 9.168], [9.86, 1.13, 7.834], [2.34, 0.5, 10.88], [2.686, 3.337, 13.933], [0.548, 2.435, 9.807], [2.357, 2.89, 5.327], [7.786, 9.261, 9.952], [7.318, 7.167, 13.274], [6.804, 4.389, 6.039], [0.345, 2.348, 11.443], [1.598, 4.3, 7.336], [3.194, 9.735, 11.354], [5.981, 8.136, 6.077], [5.903, 0.198, 11.324], [1.528, 5.65, 5.126], [5.068, 1.109, 10.257], [9.491, 1.085, 6.246], [6.094, 3.804, 9.094], [8.904, 10.156, 5.795], [3.611, 9.394, 7.572], [0.962, 7.053, 5.807], [0.568, 3.04, 15.29], [10.298, 8.54, 9.776], [8.493, 6.699, 9.64], [1.414, 0.108, 9.602], [6.297, 4.863, 10.306], [7.156, 9.62, 11.453], [3.573, 8.222, 10.954], [8.875, 8.168, 7.52], [4.966, 9.235, 8.464], [0.256, 5.11, 7.84], [0.835, 5.381, 14.289], [9.522, 5.713, 10.444], [3.306, 9.262, 5.973], [0.637, 7.956, 11.049], [5.164, 0.242, 8.932], [8.444, 2.309, 6.026], [2.545, 6.564, 23.812], [2.514, 1.307, 19.762], [2.541, 1.314, 23.815], [0.571, 1.286, 17.938], [6.043, 9.004, 23.871], [10.379, 0.263, 15.025], [4.29, 1.354, 21.861], [1.155, 9.189, 17.712], [9.544, 5.192, 22.341], [4.293, 2.607, 23.445], [0.794, 7.856, 23.442], [7.878, 4.251, 18.922], [7.792, 7.857, 23.442], [8.937, 7.329, 13.407], [0.764, 6.158, 19.662], [9.755, 0.246, 20.146], [7.792, 1.356, 21.86], [0.794, 2.606, 23.443], [9.691, 9.447, 18.262], [2.544, 9.004, 23.874], [3.545, 1.542, 10.615], [0.795, 4.078, 22.054], [0.789, 1.355, 21.859], [2.544, 3.755, 23.872], [9.542, 6.561, 23.813], [7.79, 6.606, 21.858], [5.282, 9.694, 14.371], [2.411, 7.568, 17.252], [6.042, 6.563, 23.812], [9.544, 3.752, 23.866], [7.771, 6.314, 18.137], [2.546, 10.442, 22.346], [5.551, 9.373, 18.564], [6.043, 1.314, 23.815], [6.043, 5.193, 22.342], [0.81, 3.986, 18.963], [9.261, 5.404, 20.164], [7.753, 7.272, 19.843], [0.494, 2.067, 19.776], [7.793, 9.329, 22.055], [6.043, 10.443, 22.345], [9.544, 9.001, 23.866], [6.044, 3.754, 23.869], [7.854, 1.032, 19.657], [4.291, 6.604, 21.856], [3.667, 9.059, 17.811], [7.717, 9.268, 19.188], [2.509, 5.198, 20.365], [6.298, 5.324, 20.179], [4.293, 4.077, 22.055], [4.293, 7.855, 23.443], [9.08, 2.732, 19.787], [2.473, 3.947, 16.77], [7.794, 2.607, 23.443], [4.621, 2.072, 19.727], [2.509, 0.267, 17.903], [4.293, 9.327, 22.056], [6.616, 2.64, 19.38], [9.525, 1.748, 16.173], [4.276, 5.956, 19.65], [9.545, 10.442, 22.343], [0.797, 9.329, 22.056], [2.544, 5.192, 22.342], [7.793, 4.079, 22.054], [5.97, 0.276, 20.237], [2.624, 9.758, 13.984], [9.336, 3.596, 17.256], [0.817, 6.111, 17.511], [2.399, 7.326, 19.258], [9.544, 1.31, 23.815], [0.792, 6.603, 21.858], [4.545, 0.822, 18.222], [0.622, 4.3, 17.17], [4.603, 2.741, 16.131], [2.547, 0.902, 16.072], [3.996, 6.111, 17.654], [7.594, 7.372, 16.437], [8.505, 0.758, 17.686], [4.852, 5.27, 15.347], [0.818, 8.06, 15.168], [6.478, 4.364, 17.313], [8.95, 8.535, 16.679], [10.09, 6.683, 14.662], [4.311, 3.888, 18.961], [2.87, 2.588, 15.584], [4.787, 4.459, 16.818], [6.725, 7.38, 14.748], [4.098, 7.671, 12.413], [3.58, 7.655, 15.452], [8.953, 6.014, 15.754], [4.019, 8.638, 14.058], [5.588, 7.734, 19.692], [6.875, 3.083, 12.345], [9.846, 7.82, 19.505], [0.766, 9.53, 14.101], [7.974, 1.712, 12.926], [6.293, 8.494, 17.031], [8.297, 2.027, 14.662]]}, "structure_after_r2SCAN": {"cell_angstrom": [10.5, 10.5, 29.0], "elements": "O O O O Si O O Si O O O Si O O Si O O Si O O O O O O O O O O Si O Si O Si O O Si O Si O O O O Si O Si O O Si O O Si Si Si O O Si O O O O O Si Si O Si Si O Si Si Si O O O O O O O O O O Hf Hf Hf Hf Hf O Hf O O Hf Hf O O O O O O O O Hf O O O Hf Hf O Hf O O Hf Hf O Hf O O Hf O O O O O O Hf O O Hf Hf Hf O O Hf Hf Hf O Hf O O O O O O O O O Ti O O O Ti O O O O O Ti O Ti Mo O O O O Mo O O O Ti Ti O O", "tags": "01000010101100001000110010110110011101110110101010101000111111100011011021212121222121112212122222112212122111122221211112211211211122221111122111111111111111111111111111", "positions_angstrom": [[1.927, 1.31, 7.522], [6.599, 8.337, 12.004], [3.949, 4.829, 5.751], [0.362, 1.265, 5.401], [1.901, 1.433, 5.889], [4.692, 8.739, 5.266], [6.628, 5.783, 12.653], [2.369, 4.428, 5.88], [1.262, 1.133, 11.971], [0.579, 6.617, 7.324], [10.655, 6.587, 11.329], [7.084, 4.616, 11.657], [9.398, 4.539, 7.102], [5.057, 4.369, 7.951], [8.849, 8.543, 5.946], [2.846, 0.21, 5.374], [0.736, 9.062, 11.949], [0.757, 1.27, 8.638], [10.086, 7.746, 5.225], [2.122, 8.178, 5.746], [8.274, 10.312, 12.557], [8.694, 4.754, 11.369], [7.41, 8.107, 5.313], [7.438, 3.297, 8.327], [5.528, 2.555, 9.814], [5.612, 6.641, 6.56], [4.748, 8.114, 9.63], [2.225, 7.594, 10.202], [5.364, 5.053, 6.52], [9.247, 2.013, 11.65], [1.263, 4.038, 13.664], [6.166, 9.104, 7.385], [8.04, 3.655, 6.85], [0.619, 3.66, 12.228], [-0.014, 5.015, 9.397], [8.833, 8.255, 9.139], [9.86, 1.13, 7.834], [2.36, 0.438, 10.954], [2.775, 3.455, 13.635], [0.552, 2.439, 9.767], [2.357, 2.89, 5.327], [7.873, 9.339, 9.932], [7.218, 7.234, 13.064], [6.804, 4.389, 6.039], [0.282, 2.342, 11.378], [1.598, 4.3, 7.336], [3.301, 9.641, 11.34], [5.981, 8.136, 6.077], [6.23, 0.502, 11.405], [1.528, 5.65, 5.126], [5.106, 1.16, 10.379], [9.491, 1.085, 6.246], [6.094, 3.816, 9.069], [8.904, 10.156, 5.795], [3.611, 9.394, 7.572], [0.962, 7.053, 5.807], [0.589, 3.366, 15.054], [10.362, 8.546, 9.546], [8.51, 6.763, 9.698], [1.504, 0.14, 9.607], [6.356, 4.897, 10.224], [7.292, 9.678, 11.446], [3.615, 8.116, 10.796], [8.875, 8.168, 7.52], [4.966, 9.235, 8.464], [0.256, 5.11, 7.84], [1.1, 5.61, 13.893], [9.543, 5.766, 10.478], [3.306, 9.262, 5.973], [0.749, 7.991, 10.77], [5.139, 0.148, 9.153], [8.444, 2.309, 6.026], [2.772, 6.824, 23.522], [2.739, 1.519, 19.469], [2.767, 1.575, 23.525], [0.73, 1.372, 17.714], [6.269, 9.264, 23.581], [10.454, 0.622, 14.79], [4.516, 1.614, 21.571], [1.406, 9.374, 17.36], [9.77, 5.453, 22.051], [4.52, 2.868, 23.155], [1.021, 8.116, 23.152], [8.115, 4.493, 18.637], [8.018, 8.117, 23.152], [8.816, 7.296, 12.831], [0.995, 6.387, 19.396], [9.967, 0.501, 19.89], [8.019, 1.617, 21.57], [1.02, 2.866, 23.153], [9.97, 9.752, 17.981], [2.77, 9.265, 23.584], [3.598, 1.481, 10.888], [1.021, 4.338, 21.764], [1.016, 1.616, 21.569], [2.77, 4.016, 23.582], [9.768, 6.821, 23.523], [8.017, 6.867, 21.568], [5.144, 9.659, 13.962], [2.67, 7.781, 17.081], [6.268, 6.824, 23.522], [9.77, 4.012, 23.576], [8.067, 6.568, 17.865], [2.772, 10.703, 22.056], [5.808, 9.612, 18.271], [6.269, 1.575, 23.525], [6.269, 5.453, 22.052], [1.025, 4.179, 18.621], [9.506, 5.662, 19.885], [8.037, 7.556, 19.559], [0.712, 2.28, 19.482], [8.019, 9.59, 21.765], [6.27, 10.704, 22.055], [9.77, 9.261, 23.576], [6.27, 4.015, 23.579], [8.069, 1.29, 19.377], [4.517, 6.865, 21.566], [3.927, 9.285, 17.53], [7.974, 9.543, 18.933], [2.736, 5.402, 20.07], [6.52, 5.554, 19.902], [4.519, 4.338, 21.765], [4.519, 8.115, 23.153], [9.308, 2.983, 19.522], [2.65, 4.203, 16.425], [8.02, 2.868, 23.153], [4.846, 2.306, 19.408], [2.733, 0.476, 17.616], [4.52, 9.588, 21.766], [6.837, 2.889, 19.038], [9.563, 2.045, 15.87], [4.526, 6.188, 19.393], [9.771, 10.703, 22.053], [1.023, 9.589, 21.766], [2.77, 5.453, 22.052], [8.019, 4.34, 21.764], [6.182, 0.539, 19.943], [2.481, 10.053, 13.82], [9.48, 3.893, 17.007], [1.059, 6.366, 17.274], [2.65, 7.577, 19.076], [9.77, 1.571, 23.525], [1.018, 6.864, 21.568], [4.764, 1.074, 17.908], [0.794, 4.577, 16.855], [4.884, 2.999, 15.856], [2.736, 1.21, 15.836], [4.264, 6.373, 17.4], [7.896, 7.614, 16.195], [8.676, 1.036, 17.416], [4.957, 5.526, 15.049], [0.516, 8.376, 14.55], [6.721, 4.7, 16.98], [9.184, 8.83, 16.459], [10.184, 6.825, 13.983], [4.534, 4.124, 18.631], [3.163, 2.844, 15.306], [5.02, 4.738, 16.53], [6.917, 7.522, 14.597], [3.971, 7.497, 12.261], [3.397, 7.809, 15.103], [9.261, 6.327, 15.34], [3.751, 8.776, 13.679], [5.85, 7.972, 19.391], [6.811, 3.138, 12.235], [10.111, 8.093, 19.224], [0.628, 9.895, 13.667], [7.858, 1.687, 12.75], [6.574, 8.743, 16.768], [8.212, 2.146, 14.439]]}, "run_times": ["melt and quench of 2 cells with the learned potential PET-MAD, 64 runs (170 atoms): 2,052 to 5,872 s each on 4 vCPUs (AMD EPYC, Intel Xeon).", "r²SCAN relaxation, 127 runs (170 atoms): 117 to 719 s each on 16 vCPUs (AMD EPYC, Intel Xeon).", "HSE06 single point, 4 runs (170 atoms): 478 to 1,026 s each on 16 vCPUs (AMD EPYC, Intel Xeon)."]}